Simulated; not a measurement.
{"formula": "K4Mo3O7(O2)4·2H2O", "space_group": "P-1", "property": "Bader charges", "method": {"name": "r²SCAN, with Bader's analysis of the density", "program": "our DFT code", "known_error": "In our tests on over 100 crystals, our DFT code's and VASP's mean charges of an element differed by 0.01 e in the median, and by about 0.3 e at most, in perchlorates, where our DFT code's match a calculation with all the electrons."}, "notes": ["Sites are numbered by element in the order of the structure's list, and are given only where an element's atoms differ by 0.05 e or more.", "A Bader charge is not an oxidation state: in a salt it's usually smaller, and in an alloy it also counts how the atoms share the space.", "Our own script averages the atoms' charges, and gives any maximum of the density on a bond between two like atoms of a non-metal or metalloid to those atoms.", "The remaining notes are on the crystal's structure and ground state.", "The gap in r²SCAN is typically 20 to 30% too narrow, by our tests."], "caution": "The crystal's structure or ground state is in some doubt; see the notes after the results.", "values": {"mean_charges_e": {"K": 0.9, "Mo": 2.74, "O": -0.84, "H": 0.62}, "charges_of_unlike_sites_e": {"Mo1": 2.76, "Mo2": 2.7, "Mo3": 2.75, "O1": -0.6, "O2": -1.1, "O3": -0.55, "O4": -0.57, "O5": -1.26, "O6": -0.56, "O7": -1.06, "O8": -1.19, "O9": -1.03, "O10": -0.55, "O11": -0.89, "O12": -0.56, "O13": -0.88, "O14": -1.23, "O15": -0.59, "O16": -0.59, "O17": -1.03}, "mean_basin_volumes_Å3": {"K": 19.7, "Mo": 9.5, "O": 15.9, "H": 1.9}}, "structure": {"cell": {"a": 8.436, "b": 8.391, "c": 12.172, "alpha": 103.25, "beta": 104.82, "gamma": 102.63}, "sites": [["K", "2i", 0.0674, 0.3042, 0.4155], ["K", "2i", 0.2706, 0.4488, 0.036], ["K", "2i", 0.3326, 0.9871, 0.0893], ["K", "2i", 0.4294, 0.7616, 0.5216], ["Mo", "2i", 0.0835, 0.811, 0.2761], ["Mo", "2i", 0.2675, 0.5833, 0.7695], ["Mo", "2i", 0.3051, 0.1404, 0.7392], ["O", "2i", 0.0222, 0.8101, 0.1067], ["O", "2i", 0.059, 0.0433, 0.6961], ["O", "2i", 0.0821, 0.757, 0.4236], ["O", "2i", 0.0915, 0.6705, 0.1262], ["O", "2i", 0.104, 0.1931, 0.1274], ["O", "2i", 0.1243, 0.6281, 0.3429], ["O", "2i", 0.1699, 0.7215, 0.8408], ["O", "2i", 0.1995, 0.3714, 0.7902], ["O", "2i", 0.2158, 0.57, 0.6185], ["O", "2i", 0.2726, 0.1965, 0.5885], ["O", "2i", 0.2815, 0.956, 0.3269], ["O", "2i", 0.3243, 0.1541, 0.9072], ["O", "2i", 0.3656, 0.9604, 0.7044], ["O", "2i", 0.3612, 0.3914, 0.3519], ["O", "2i", 0.4407, 0.2935, 0.6753], ["O", "2i", 0.4786, 0.2565, 0.896], ["O", "2i", 0.4894, 0.6678, 0.8363], ["H", "2i", -0.0057, 0.7783, 0.8516], ["H", "2i", 0.0658, 0.1733, 0.0416], ["H", "2i", 0.2937, 0.3197, 0.2709], ["H", "2i", 0.4478, 0.4744, 0.3382]], "relaxed_in": "r²SCAN", "starting_structure": "a calculated one from the Materials Project"}, "ground_state": {"method": "r²SCAN", "program": "our DFT code", "energy_above_hull_meV_per_atom": 105, "magnetic_order": "none"}, "notes_on_the_results": {"notes": ["The remaining notes are on the crystal's structure and ground state.", "The crystal's relaxation moved far from the starting structure."]}, "run_times": {"this_property": ["Our DFT code, r²SCAN single point with Bader charges (56 atoms, 60 k-points): 47 s on 16 vCPUs (AMD EPYC)."]}}